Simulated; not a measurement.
{"formula": "Sm2Ru5Ga9", "space_group": "I4/mmm", "property": "relaxed structure and formation energy", "method": {"name": "r²SCAN", "program": "our DFT code", "known_error": "On compounds of trivalent lanthanides with 4f in the core in our tests, it missed measured volumes by 1.5% and five formation enthalpies by 0.1 eV per atom on average. Its competing phases and elements may have used any of our builds. Put on one zero, their energies agreed within 0.13 meV per atom in nine of ten, but about one magnetic run in fifty ended in another state."}, "notes": ["A learned potential took the relaxation's first steps, and DFT finished it. No distortion of lower symmetry was looked for, except any that an order of spins or orbitals brings, so the crystal may be unstable against one.", "The hull is built from a list of measured and predicted phases of these elements, in the same method. Most of those were relaxed by a learned potential and then loosely by DFT, which in a few left the potential's cell as it was.", "The states at the Fermi level are averaged over about 0.1 eV.", "A label such as Ru1 counts that element's sites, in the structure's order.", "Our list of phases has no other structure of this formula, so none was compared.", "Sm is calculated as trivalent, with its 4f electrons held in the core, so their moment and levels are left out. Its PAW file is pslibrary's, regenerated with an added f projector that was set by agreement with VASP.", "Holding 4f in the core leaves false steps in formation energy from one lanthanide to the next. The energy above the hull mostly cancels these steps. A frozen 4f shell overstates the lanthanides' contraction."], "values": {"formation_energy_eV_per_atom": -0.563, "energy_above_hull_meV_per_atom": 0, "band_gap_eV": 0.0, "states_at_fermi_level_per_eV_per_atom": 0.2, "unenhanced_sommerfeld_coefficient_mJ_per_K2_per_mol_of_atoms": 0.47, "density_g_per_cm3": 9.3, "volume_Å3_per_atom": 16.0, "magnetic_order_without_4f_moments": "none", "dimensions_of_bonding": 3, "is_polar": false, "nearest_neighbours_Å": {"Ru–Ga": 2.42, "Sm–Ga": 3.0}, "neighbours": {"Sm": "10 Ga (8 at 3.00 and 2 at 3.08 Å) and 4 Ru (2 at 3.08 and 2 at 3.38 Å)", "Ru1": "8 Ga at 2.73 Å and 4 Sm at 3.08 Å [cuboctahedron]", "Ru2": "8 Ga at 2.58 Å, 4 Ru at 3.23 Å and 2 Sm at 3.38 Å", "Ru3": "9 Ga (1 at 2.42, 4 at 2.57 and 4 at 2.93 Å)", "Ga1": "2 Ru at 2.42 Å (180° apart), 4 Sm at 3.08 Å and 8 Ga at 3.25 Å", "Ga2": "5 Ru at 2.57 to 2.93 Å, 4 Ga (2 at 2.57, 1 at 2.78 and 1 at 3.25 Å) and 2 Sm at 3.00 Å"}, "lowest_mixture_of_other_formulas": [{"formula": "Sm8Ru11Ga21", "space_group": "C222", "share_of_atoms": 0.625, "formation_energy_eV_per_atom": -0.615, "structure_is_from": "the Materials Project"}, {"formula": "RuGa2", "space_group": "Fddd", "share_of_atoms": 0.352, "formation_energy_eV_per_atom": -0.439, "structure_is_from": "the Materials Project"}, {"formula": "Ru", "share_of_atoms": 0.023}], "energy_above_that_mixture_meV_per_atom": -24}, "measured": ["Measured at an unlisted temperature: a = 6.163 Å and c = 13.519 Å (Schlüter and Jeitschko, Zeitschrift für Kristallographie - New Crystal Structures 217, 27, 2002; COD 8100594). The relaxed volume is 0.3% smaller. In the measured cell, the relaxed fractional coordinates put every atom within 0.02 Å of its measured place.", "Measured: volume 16.05 Å³/atom (293 K, diffraction)."], "structure": {"cell": {"a": 6.156, "c": 13.508}, "sites": [["Sm", "4c", 0, 0.5, 0], ["Ru", "2a", 0, 0, 0], ["Ru", "4d", 0, 0.5, 0.25], ["Ru", "4e", 0, 0, 0.3212], ["Ga", "2b", 0, 0, 0.5], ["Ga", "16m", 0.2085, 0.2085, 0.1507]], "relaxed_in": "r²SCAN", "before_relaxation": {"source": "a measured one from the Crystallography Open Database", "space_group": "I4/mmm", "cell": {"a": 6.163, "c": 13.519}, "sites": [["Sm", "4c", 0, 0.5, 0], ["Ru", "2a", 0, 0, 0], ["Ru", "4d", 0, 0.5, 0.25], ["Ru", "4e", 0, 0, 0.3203], ["Ga", "2b", 0, 0, 0.5], ["Ga", "16m", 0.2096, 0.2096, 0.1501]]}}, "notes_on_the_results": {"notes": ["The formation energy is relative to rhombohedral Sm, hcp Ru and α-Ga.", "The relaxed crystal is itself among the listed phases, one from the Materials Project, and the Materials Project or the COD lists a sample in its space group.", "No lower state came from starting with parallel spins."]}, "run_times": {"relaxation_and_ground_state": ["Our DFT code, r²SCAN single point, 5 runs (16 atoms): from 12 s (147 k-points, light settings) to 27 s (392 k-points) on 4 vCPUs (AMD EPYC), summing to 1.7 min.", "Our DFT code, r²SCAN relaxation (16 atoms, 147 k-points, 6 steps): 13 s on 16 vCPUs (AMD EPYC).", "Our DFT code, r²SCAN single point with band energies (16 atoms, 200 k-points, bands at 99 k-points): 14 s on 16 vCPUs (AMD EPYC).", "Together these used 14 vCPU-minutes."]}}